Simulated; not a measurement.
{"formula": "Hg3ZnS4", "space_group": "P-43m", "property": "phonon spectrum", "method": {"name": "harmonic phonons by finite displacements in r²SCAN+rVV10", "program": "The DFT code for the forces and phonopy 4.13 for the interpolation, with our own scripts for the force constants and sums", "known_error": "In our tests of r²SCAN on insulators without moments, the highest optical frequency at Γ, without any longitudinal shift, was typically 1.3% from the measured one (91 crystals) and the entropy at 298 K 1.2% (62), with nine in ten within about 6 and 4%, but one soft polar mode was 30% too low."}, "notes": ["The force constants are from frozen waves at 4 distinct wavevectors, on a superlattice that is at least 11 Å across.", "The LO–TO splitting is from Born charges and ε∞ found by perturbation theory with r²SCAN.", "The sums over the modes are given whether or not the crystal survives to each temperature, and leave out anharmonicity and thermal expansion.", "An instability between the calculated wavevectors could be missed, as could a weak one to a uniform strain.", "The Debye temperature is that of a Debye spectrum with the same mean frequency, and can lie far from the usual one, which rests on the sound waves.", "The dispersion's lines are in the reciprocal axes of the conventional cell, and run from Γ up to the wave that doubles the primitive cell. A point with * is interpolated, which is least sure for the lowest branches, and can make a real mode imaginary. At ζ = 0 the longitudinal modes have their shift for that direction.", "The values leave out spin–orbit coupling."], "caution": "The crystal's structure or ground state is in some doubt; see the notes after the results.", "values": {"has_imaginary_modes": false, "highest_frequency_cm-1": 314, "optical_frequencies_at_gamma_cm-1": [18, 18, 18, 35, 35, 35, 130, 130, 130, 200, 200, 200, 266, 266, 266, 285, 285, 285, 286, 286, 300], "frequencies_at_zone_boundary_cm-1": {"R": [20, 20, 20, 20, 20, 39, 39, 39, 88, 132, 132, 132, 215, 215, 226, 226, 226, 263, 263, 263, 301, 301, 301, 314], "M": [21, 25, 30, 30, 35, 50, 50, 55, 85, 125, 125, 128, 206, 241, 247, 247, 258, 270, 278, 278, 289, 289, 296, 310], "X": [23, 23, 29, 30, 30, 41, 57, 57, 78, 117, 129, 129, 225, 225, 253, 253, 269, 271, 273, 286, 286, 291, 292, 307]}, "dispersion_cm-1": {"(ζ, 0, 0)": {"ζ = 0": [0, 0, 0, 18, 18, 18, 35, 35, 39, 130, 130, 134, 200, 200, 252, 266, 266, 266, 285, 285, 286, 286, 294, 300], "ζ = 1/8*": [12, 12, 20, 20, 20, 24, 39, 39, 41, 130, 130, 133, 203, 203, 254, 265, 265, 267, 285, 285, 285, 287, 293, 301], "ζ = 1/4*": [19, 19, 24, 25, 25, 37, 47, 47, 53, 128, 129, 129, 210, 210, 258, 262, 262, 268, 283, 285, 285, 289, 292, 304], "ζ = 3/8*": [22, 22, 28, 28, 28, 40, 54, 54, 70, 121, 129, 129, 220, 220, 257, 257, 265, 269, 278, 286, 286, 290, 292, 306], "ζ = 1/2": [23, 23, 29, 30, 30, 41, 57, 57, 78, 117, 129, 129, 225, 225, 253, 253, 269, 271, 273, 286, 286, 291, 292, 307]}, "(ζ, ζ, 0)": {"ζ = 0": [0, 0, 0, 18, 18, 18, 35, 35, 39, 130, 130, 134, 200, 200, 252, 266, 266, 266, 285, 285, 286, 286, 294, 300], "ζ = 1/8*": [14, 20, 20, 23, 23, 31, 37, 42, 47, 129, 130, 131, 203, 206, 256, 264, 265, 267, 284, 284, 286, 287, 293, 303], "ζ = 1/4*": [21, 24, 28, 31, 32, 41, 43, 55, 69, 124, 128, 130, 209, 221, 252, 259, 262, 271, 281, 282, 287, 288, 294, 307], "ζ = 3/8*": [22, 26, 30, 32, 36, 47, 47, 58, 82, 121, 126, 130, 210, 239, 240, 254, 258, 270, 279, 281, 288, 289, 296, 309], "ζ = 1/2": [21, 25, 30, 30, 35, 50, 50, 55, 85, 125, 125, 128, 206, 241, 247, 247, 258, 270, 278, 278, 289, 289, 296, 310]}, "(ζ, ζ, ζ)": {"ζ = 0": [0, 0, 0, 18, 18, 18, 35, 35, 39, 130, 130, 134, 200, 200, 252, 266, 266, 266, 285, 285, 286, 286, 294, 300], "ζ = 1/8*": [17, 17, 21, 25, 25, 38, 40, 40, 55, 129, 129, 129, 206, 206, 259, 263, 264, 264, 283, 283, 288, 288, 292, 304], "ζ = 1/4*": [23, 23, 24, 29, 29, 46, 46, 49, 82, 123, 129, 129, 215, 215, 252, 253, 253, 271, 276, 276, 290, 295, 295, 310], "ζ = 3/8*": [22, 22, 22, 25, 25, 43, 43, 47, 87, 128, 131, 131, 217, 217, 235, 236, 236, 266, 266, 267, 297, 300, 300, 314], "ζ = 1/2": [20, 20, 20, 20, 20, 39, 39, 39, 88, 132, 132, 132, 215, 215, 226, 226, 226, 263, 263, 263, 301, 301, 301, 314]}}, "density_of_states": {"bin_width_cm-1": 20, "percent_of_modes": [1, 21, 12, 2, 2, 1, 12, 0, 0, 0, 5, 5, 9, 12, 15, 5]}, "mean_frequency_cm-1": 164, "mean_frequency_by_element_cm-1": {"Hg": 56, "Zn": 143, "S": 250}, "debye_temperature_of_the_mean_frequency_K": 315, "widest_gap_cm-1": 66, "branch_groups": [{"branches": 9, "range_cm-1": [0, 88], "kinetic_energy_percent": {"Hg": 86}}, {"branches": 3, "range_cm-1": [117, 134], "kinetic_energy_percent": {"Zn": 58, "Hg": 28, "S": 13}}, {"branches": 12, "range_cm-1": [200, 314], "kinetic_energy_percent": {"S": 91}}], "zero_point_energy_meV_per_atom": 30.5, "vibrational_free_energy_meV_per_atom": {"50 K": 28, "100 K": 21, "200 K": -6, "298 K": -43, "600 K": -200, "1000 K": -466}, "vibrational_entropy_J_per_K_mol_atoms": {"50 K": 10.1, "100 K": 18.8, "200 K": 31.8, "298 K": 40.7, "600 K": 57.5, "1000 K": 70.1}, "isochoric_heat_capacity_J_per_K_mol_atoms": {"50 K": 9.9, "100 K": 15.6, "200 K": 21.4, "298 K": 23.2, "600 K": 24.5, "1000 K": 24.8}, "isochoric_specific_heat_at_298_K_J_per_g_K": 0.233, "mean_on_site_force_constant_N_per_m": {"Hg": 71, "Zn": 101, "S": 125}, "rms_displacement_along_one_axis_at_298_K_Å": {"Hg": 0.182, "Zn": 0.127, "S": 0.128}, "rms_displacement_along_one_axis_at_0_K_Å": {"Hg": 0.048, "Zn": 0.05, "S": 0.053}}, "structure": {"cell": {"a": 5.757}, "sites": [["Hg", "3c", 0, 0.5, 0.5], ["Zn", "1a", 0, 0, 0], ["S", "4e", 0.2343, 0.2343, 0.2343]], "relaxed_in": "r²SCAN+rVV10", "starting_structure": "a calculated one from the Alexandria database"}, "ground_state": {"method": "r²SCAN+rVV10", "program": "dft", "energy_above_hull_meV_per_atom": 42, "magnetic_order": "none"}, "notes_on_the_results": {"notes": ["The optical frequencies at Γ are without the shift of the longitudinal modes, which takes none above the highest.", "The zone's boundary is listed only where a wave doubles the cell. The softest mode there has 91% of its kinetic energy on Hg. Hg moves furthest.", "The remaining notes are on the crystal's structure and ground state.", "In r²SCAN+rVV10, a gap as narrow as this crystal's is often half the real one, or less."]}, "run_times": {"this_property": ["r²SCAN+rVV10 single point (8 atoms, 432 k-points): 15 s on 4 vCPUs (AMD EPYC).", "r²SCAN+rVV10 single point, 14 runs: from 16 s (8 atoms, 432 k-points) to 44 s (16 atoms, 216 k-points) on 16 vCPUs (AMD EPYC), summing to 7.4 min.", "r²SCAN DFPT permittivity and Born charges with their ground state (8 atoms, 256 k-points, further k-points of its own for the field's response): 1.7 min on 4 vCPUs (AMD EPYC 7R13).", "phonopy, phonon spectrum and thermal properties from given force constants (8 atoms): 2 s on 4 vCPUs (AMD EPYC).", "phonopy, phonon density of states from given force constants (8 atoms): 2 s on 4 vCPUs (AMD EPYC).", "phonopy, phonon dispersion from given force constants (8 atoms): 1 s on 4 vCPUs (AMD EPYC).", "Together these used 2.1 vCPU-hours."]}}